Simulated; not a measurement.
{"material": "amorphous Si₅₆Ta₂₂Y₂₂ oxynitride with 23% N", "family": "silicate, aluminate and oxynitride glasses", "design": {"Al": 0, "Mg": 0, "Sr": 0, "La": 0, "Y": 22, "Sc": 0, "Ta": 22, "Ti": 0, "nitrogen": 23}, "nominal_atomic_percent": {"Si": 20.05, "Ta": 7.88, "Y": 7.88, "O": 49.44, "N": 14.77}, "method": "A learned potential (a NEP fitted to r²SCAN) cooled 15 melts of about 400 atoms from 3851 K at 7 K/ps in LAMMPS. Its dynamics became unstable in 1 more. Anions were kept from pairing in the melts, and any percentage of N in the name is of the anions. The densities and neighbours are the potential's, at 300 K, over the 15 that stayed amorphous. The mean coordination counts the anions around a cation, which lie within 2.1 Å of Si, 2.6 Å of Ta and 3 Å of Y, or 0.1 Å more for nitrogen. The neighbours are counted in the same way. The rest are means over small cells, which the potential quenched faster. r²SCAN in the DFT code relaxed the atoms without spin, in a cell whose volume the potential had set, and HSE06 was run on the result. A gap lies between a cell's highest filled and lowest empty levels at Γ, so tail and defect states count. The formation energy is from the elements' crystals and O₂ and N₂ molecules, with no correction. The quench is many orders of magnitude faster than any real melt's, and the glass has no hydrogen or pores, so a deposited film may be denser or lighter. This composition may crystallise, unmix or lose nitrogen when it is really melted.", "check_against_measurements": {"summary": "This method's density was compared with 56 measurements on bulk silicate, aluminate and oxynitride glasses, of which 23 were new after the potential's last refit. It was 4% low on average and 11% low at worst, in the only glass with Ta, and a change between two glasses was off by 3.7% (root mean square). Only one glass had Ti, and every one with nitrogen also had Mg, Sr, Sc, Y or La. The number density is the same quantity over the known mean mass, so it has the same errors. No deposited film was compared, and nor was any gap, formation energy or coordination number.", "properties": {"density": {"bar": "met", "least_change_taken_as_resolved": "8%"}, "number density": {"bar": "met", "least_change_taken_as_resolved": "8%"}}}, "density_g_per_cm3": {"mean": 4.471, "standard_error": 0.017}, "atoms_per_nm3": {"mean": 73.037, "standard_error": 0.283}, "mean_coordination": {"mean": 4.842, "standard_error": 0.014}, "formation_energy_ev_per_atom": {"mean": -2.606, "standard_error": 0.017}, "r2scan_gap_ev": {"mean": 3.018, "standard_error": 0.123}, "hse06_gap_ev": {"mean": 3.949, "standard_error": 0.135}, "each_glass_density_g_per_cm3": [4.577, 4.395, 4.387, 4.368, 4.498, 4.508, 4.468, 4.446, 4.429, 4.44, 4.504, 4.455, 4.589, 4.471, 4.531], "neighbours": {"Si": {"O": {"number": 2.824, "distance_angstrom": 1.641}, "N": {"number": 1.182, "distance_angstrom": 1.719}}, "Ta": {"O": {"number": 3.585, "distance_angstrom": 2.01}, "N": {"number": 1.746, "distance_angstrom": 2.019}}, "Y": {"O": {"number": 5.296, "distance_angstrom": 2.375}, "N": {"number": 1.178, "distance_angstrom": 2.499}}}, "small_cells": {"asked": 6, "relaxed": 6, "with_hse06": 6, "whose_relaxation_ended_early": 0, "with_crystalline_order": 0}, "run_times": ["a learned potential's quench at 7 K/ps in LAMMPS, 4 melts to a run, 4 runs (399 to 400 atoms): 2,716 to 3,638 s each on 4 vCPUs (AMD EPYC, Intel Xeon).", "a learned potential's quench of 6 small cells in LAMMPS (78 atoms): 240 s on 4 vCPUs (AMD EPYC).", "r²SCAN relaxation, 6 runs (78 to 81 atoms): 41 to 125 s each on 16 vCPUs (AMD EPYC, Intel Xeon).", "r²SCAN single point, 6 runs (78 to 81 atoms): 5 to 12 s each on 16 vCPUs (AMD EPYC).", "HSE06 single point, 6 runs (78 to 81 atoms): 12 to 26 s each on 16 vCPUs (AMD EPYC)."]}